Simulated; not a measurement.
{"formula": "Ta6MoMn5", "space_group": "Cmmm", "property": "plasma frequency and Fermi velocity", "method": {"name": "r²SCAN", "program": "The DFT code and BoltzTraP2 26.3.1", "known_error": "In our tests on 28 metals, its plasma frequencies missed the measured ones by 13% in the median and were mostly too high, most of all in the magnets Fe and FeSn, at 1.7 and 2.6 times the measured."}, "notes": ["BoltzTraP2 interpolated the bands from 9936 irreducible k-points. The sums over the Fermi surface are at 300 K, without spin–orbit coupling. The plasma frequency is Drude's, unscreened. All electrons are taken to have one mean free path λ, which isn't calculated. Correlations that make electrons heavier are left out."], "structure": {"cell": {"a": 4.349, "b": 13.057, "c": 6.154}, "sites": [["Ta", "4k", 0, 0, 0.2549], ["Ta", "8n", 0, 0.3311, 0.2516], ["Mo", "2b", 0.5, 0, 0], ["Mn", "2c", 0.5, 0, 0.5], ["Mn", "4i", 0, 0.1689, 0], ["Mn", "4j", 0, 0.1673, 0.5]], "relaxed_in": "r²SCAN", "starting_structure": "a calculated one from the Alexandria database"}, "values": {"plasma_frequency_eV": 4.53, "rms_fermi_velocity_1e5_m_per_s": 5.22, "resistivity_times_mean_free_path_1e-16_ohm_m2": 14.5, "lowest_plasma_frequency_eV": 4.24, "highest_plasma_frequency_eV": 4.78, "resistivity_times_mean_free_path_along_best_axis_1e-16_ohm_m2": 13.5, "resistivity_times_mean_free_path_along_worst_axis_1e-16_ohm_m2": 15.9}, "ground_state": {"method": "r²SCAN", "program": "dft", "energy_above_hull_meV_per_atom": 36, "magnetic_order": "none"}, "notes_on_the_results": {"notes": ["The plasma frequency is 4.78 eV along c, 4.56 along a and 4.24 along b, with a root mean square of 4.53. On their own k-mesh, these sums have 0.42 states per eV and atom at the Fermi level.", "The resistivity times λ is 13.5 × 10⁻¹⁶ Ω m² along c, 14.3 along a and 15.9 along b, with a harmonic mean of 14.5."]}, "run_times": {"this_property": ["r²SCAN single point with band energies, 23 runs (12 atoms, 270 k-points): from 11 s (bands at 88 k-points) to 42 s (bands at 1,104 k-points) on 16 vCPUs (AMD EPYC), summing to 11 min.", "BoltzTraP2, band interpolation and Boltzmann transport, 4 runs (12 atoms): from 6 s (9 bands, 216 irreducible k-points) to 18 s (9 bands, 1,296 irreducible k-points) on 4 vCPUs (AMD EPYC), summing to 40 s.", "BoltzTraP2, band interpolation and Boltzmann transport, 2 runs (12 atoms, 9 bands): 67 s (3,531 irreducible k-points) and 5.5 min (9,936 irreducible k-points) on 32 vCPUs.", "Together these used 6.5 vCPU-hours."]}}